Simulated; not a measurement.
{"series": "Loss of H from MoH2Z2 as a radical, in the gas", "what_changes": "the ligand Z, which stays", "about": "These values are gathered from the members' own records, and the series may have further members that aren't given here. A pair of members is compared in the methods that have both. The methods disagree on it if two put it in opposite orders, each by more than any stated margin, and it's otherwise too close to tell if one is within that margin. Signs are counted likewise. A percentage is null where the mean size is within the margin. Agreement between methods doesn't show that they're right.", "quantities": [{"quantity": "the reaction's enthalpy at 298 K, in kJ/mol", "methods_and_checks": ["Single points, in Gaussian bases, on PBE0-D3(BJ) structures, with shared vibrational and spin–orbit terms. CCSD(T) is in a triple-zeta basis, with MP2's correction to quadruple zeta. A member may never have been made. The check that follows covers only the members that are marked as within it. On 30 measured transition metals' bond enthalpies (nearly all to F, Cl or methyl, and none of them to Zr or Hf), ωB97M-V is off by a mean of 18 kJ/mol (4.8%), and passes the marks that were set beforehand."], "members": [{"member": "MoCp2H2 (Z = Cp)", "ωB97M-V": 275.5, "PBE0-D3(BJ)": 269.0, "r²SCAN-D4": 276.2, "ωB97M(2)": 290.4, "CCSD(T)": 288.7}, {"member": "Mo(EtCp)2H2 (Z = EtCp, ethylcyclopentadienyl)", "ωB97M-V": 274.9, "PBE0-D3(BJ)": 268.4, "r²SCAN-D4": 275.6, "ωB97M(2)": 290.4}, {"member": "Mo(iPrCp)2H2 (Z = iPrCp, isopropylcyclopentadienyl)", "ωB97M-V": 276.3, "PBE0-D3(BJ)": 269.2, "r²SCAN-D4": 277.3, "ωB97M(2)": 291.9}], "agreement": {"margin": 4.0, "all methods": {"on_each_member's_sign": {"agree": 3, "disagree": 0}, "on_each_pair's_order": {"agree": 0, "disagree": 0, "too_close_to_tell": 3}}, "PBE0-D3(BJ) against ωB97M-V": {"on_each_member's_sign": {"agree": 3, "disagree": 0}, "on_each_pair's_order": {"agree": 0, "disagree": 0, "too_close_to_tell": 3}, "mean_difference": -6.7, "mean_absolute_difference_as_percent_of_the_mean_size": 2.4, "mean_absolute_difference_in_changes_between_members_as_percent_of_their_mean_size": null}, "r²SCAN-D4 against ωB97M-V": {"on_each_member's_sign": {"agree": 3, "disagree": 0}, "on_each_pair's_order": {"agree": 0, "disagree": 0, "too_close_to_tell": 3}, "mean_difference": 0.8, "mean_absolute_difference_as_percent_of_the_mean_size": 0.3, "mean_absolute_difference_in_changes_between_members_as_percent_of_their_mean_size": null}, "ωB97M(2) against ωB97M-V": {"on_each_member's_sign": {"agree": 3, "disagree": 0}, "on_each_pair's_order": {"agree": 0, "disagree": 0, "too_close_to_tell": 3}, "mean_difference": 15.3, "mean_absolute_difference_as_percent_of_the_mean_size": 5.6, "mean_absolute_difference_in_changes_between_members_as_percent_of_their_mean_size": null}}}, {"quantity": "the length of the bond that breaks, in Å", "methods_and_checks": ["Relaxed in PBE0-D3(BJ), in the DFT code. On 33 measured gas-phase bond lengths, PBE0-D3(BJ) is off by a mean of 0.009 Å (0.5%), and passes the marks that were set beforehand."], "members": [{"member": "MoCp2H2 (Z = Cp)", "PBE0-D3(BJ)": 1.675}, {"member": "Mo(EtCp)2H2 (Z = EtCp, ethylcyclopentadienyl)", "PBE0-D3(BJ)": 1.674}, {"member": "Mo(iPrCp)2H2 (Z = iPrCp, isopropylcyclopentadienyl)", "PBE0-D3(BJ)": 1.675}]}]}